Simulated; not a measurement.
{"formula": "RbI", "space_group": "Fm-3m", "property": "Seebeck coefficient against doping and temperature", "of": {"carriers": "holes"}, "method": {"name": "Boltzmann equation at a constant relaxation time, on HSE06's bands with spin–orbit coupling, as our own script fitted them to its levels and r²SCAN's", "program": "The DFT code and BoltzTraP2 26.3.1", "known_error": "In our only tests with gaps over 1 eV in r²SCAN, on three oxides and TiCoSb, whose gaps reach 2.2 eV, it fell short of all 14 measured coefficients, typically by a third."}, "notes": ["BoltzTraP2 interpolated the bands from 40 k-points that symmetry leaves distinct, and misses further points near the edges by about 1 meV.", "Each mass is that of one parabolic band with as many holes and the same conductivity or Seebeck coefficient.", "While one sign of carrier conducts, the coefficient depends on how the relaxation time changes with energy, and not on its length. The second set of values has scattering in proportion to the density of states, which in doped crystals missed measurements by more, nearly always falling short, and sometimes had the wrong sign.", "Doping only moves the Fermi level in the static crystal's bands, which is crude at 10²¹ per cm³. Phonon drag and polarons are left out, and whether the crystal can be so doped or so heated isn't calculated.", "The remaining notes are on the crystal's structure and ground state.", "The gap of a halide in r²SCAN+rVV10 is typically 25 to 35% too narrow, by our tests.", "With spin–orbit coupling a gap in r²SCAN+rVV10 is usually too narrow, so it needn't be nearer the real one than the gap without."], "caution": "Some of these results are doubtful; see the notes after them.", "values": {"net_doping_per_cm3": [1e+18, 1e+19, 1e+20, 1e+21], "seebeck_coefficient_microvolt_per_K": {"300 K": [620, 422, 231, 84], "600 K": [720, 522, 327, 151], "900 K": [778, 580, 382, 195]}, "seebeck_coefficient_with_scattering_by_density_of_states_microvolt_per_K": {"300 K": [560, 363, 175, 37], "600 K": [651, 453, 258, 83], "900 K": [707, 509, 312, 125]}, "conductivity_over_relaxation_time_1e18_per_ohm_m_s": {"300 K": [0.015, 0.15, 1.4, 12], "600 K": [0.012, 0.12, 1.2, 11], "900 K": [0.0099, 0.099, 0.98, 8.9]}, "fermi_level_below_the_valence_band_top_eV": {"300 K": [-0.12, -0.06, 0.0, 0.12], "600 K": [-0.31, -0.19, -0.06, 0.09], "900 K": [-0.52, -0.34, -0.16, 0.04]}, "conductivity_mass_in_electron_masses": {"300 K": [1.9, 1.9, 1.9, 2.3], "600 K": [2.3, 2.3, 2.3, 2.6], "900 K": [2.8, 2.8, 2.9, 3.2]}, "seebeck_mass_in_electron_masses": {"300 K": [2.7, 2.7, 2.7, 2.9], "600 K": [2.9, 2.9, 2.9, 3.1], "900 K": [3.0, 3.0, 3.0, 3.1]}, "highest_power_factor_over_relaxation_time_1e10_W_per_m_K2_s": {"300 K": 9.6, "600 K": 25, "900 K": 34}, "doping_at_that_power_factor_per_cm3": {"300 K": 4e+20, "600 K": 1e+21, "900 K": 1e+21}, "seebeck_coefficient_at_that_power_factor_microvolt_per_K": {"300 K": 137, "600 K": 151, "900 K": 195}, "gap_of_these_bands_eV": 4.59}, "structure": {"cell": {"a": 7.302}, "sites": [["Rb", "4a", 0, 0, 0], ["I", "4b", 0.5, 0.5, 0.5]], "relaxed_in": "r²SCAN+rVV10", "starting_structure": "a measured one from the Crystallography Open Database"}, "ground_state": {"method": "r²SCAN+rVV10", "program": "dft", "energy_above_hull_meV_per_atom": 0, "magnetic_order": "none"}, "notes_on_the_results": {"notes": ["The bands are r²SCAN's, corrected by a fit to HSE06's own levels at 47 k-points. Near the edges the fit misses a point that is left out of it by about 1 meV, on average.", "The bands have a gap of 4.59 eV, against a gap of 4.23 eV in r²SCAN with spin–orbit coupling.", "Within 0.3 eV of their top, the valence bands have maxima at Γ (one valley, shared by 2 bands).", "The highest power factor is sought among the dopings of 10¹⁷ to 10²¹ per cm³ that give the coefficient the carriers' own sign, and leave the Fermi level within 0.5 eV of the gap. At 600 and 900 K it is still rising at one of those limits."]}, "run_times": {"this_property": ["r²SCAN single point, 2 runs (2 atoms): 3 s (5×5×5 k-mesh) and 4 s (7×7×7 k-mesh) on 4 vCPUs (Intel Xeon 6975P-C).", "r²SCAN single point with band energies, 2 runs (2 atoms, 5×5×5 k-mesh): 4 s (bands at 29 k-points) and 4 s (bands at 2 k-points) on 4 vCPUs (Intel Xeon).", "r²SCAN+SOC single point with band energies, 4 runs (2 atoms, 5×5×5 k-mesh): from 6 s (bands at 8 k-points) to 12 s (bands at 10 k-points) on 4 vCPUs, summing to 34 s.", "Gaussian-process model of a hybrid's correction to the bands, 3 runs: 1 s each on 4 vCPUs (AMD EPYC), summing to 3 s.", "HSE06+SOC single point with band energies, 2 runs (2 atoms, 4×4×4 k-mesh, light settings): 17 s (bands at 11 k-points) and 23 s (bands at 28 k-points) on 16 vCPUs (AMD EPYC).", "BoltzTraP2, band interpolation and Boltzmann transport (2 atoms, 4 bands, 40 irreducible k-points): 5 s on 4 vCPUs (AMD EPYC).", "BoltzTraP2, band interpolation and search for valleys (2 atoms, 4 bands, 40 irreducible k-points): 2 s on 4 vCPUs (AMD EPYC).", "Together these used 15 vCPU-minutes."]}}